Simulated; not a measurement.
{"formula": "NaCd4As3", "space_group": "R-3m", "property": "band gap", "method": {"name": "HSE06, without phonons or spin–orbit coupling, but for the values that name the coupling", "program": "dft"}, "notes": ["The change that spin–orbit coupling makes to the gap is from HSE06 made self-consistent with it.", "In our tests on 16 gaps under 4 eV, HSE06 with the coupling was 0.2 eV narrower than measured on average, and it can be 1 eV narrower in an ionic crystal."], "caution": "Some of these results are doubtful; see the notes after them.", "values": {"band_gap_eV": 0.07, "gap_type": "direct", "valence_top_at": "Γ", "conduction_bottom_at": "Γ", "least_direct_gap_eV": 0.07, "band_gap_with_spin_orbit_eV": 0.0}, "structure": {"cell": {"a": 4.474, "c": 34.004}, "sites": [["Na", "3a", 0, 0, 0], ["Cd", "6c", 0, 0, 0.2009], ["Cd", "6c", 0, 0, 0.4043], ["As", "3b", 0, 0, 0.5], ["As", "6c", 0, 0, 0.2795]], "relaxed_in": "r²SCAN", "starting_structure": "a measured one from the Crystallography Open Database"}, "ground_state": {"method": "r²SCAN", "program": "dft", "energy_above_hull_meV_per_atom": 0, "band_gap_eV": 0.0, "magnetic_order": "none"}, "notes_on_the_results": {"notes": ["With the coupling, the bands touch or nearly do, so any gap is under 0.05 eV.", "The real crystal may still have a narrow gap.", "The remaining notes are on the crystal's structure and ground state.", "The ground state's bands, in r²SCAN, touch or overlap only slightly, and that functional can close a real gap."], "on_the_method": {"known_error": "In our tests on 27 semiconductors to which it gave under 1 eV, HSE06 missed the measured gap by 0.2 eV on average."}}, "run_times": {"this_property": ["HSE06 single point with band energies, 3 runs (8 atoms, 100 k-points): from 49 s (bands at 1 k-point) to 84 s (bands at 3 k-points) on 16 vCPUs (AMD EPYC), summing to 3.5 min.", "r²SCAN+SOC single point with band energies (8 atoms, 169 k-points, with a search for the band edges over many further k-points): 12 s on 16 vCPUs (AMD EPYC).", "HSE06+SOC single point with band energies (8 atoms, 100 k-points, bands at 1 k-point): 2.9 min on 32 vCPUs (AMD EPYC).", "Together these used 2.6 vCPU-hours."]}}